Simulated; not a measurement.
{"formula": "CaCrF5", "space_group": "Immm", "property": "refractive index and optical absorption", "method": {"name": "r²SCAN+U by independent particles, moved to HSE06's gap, without excitons, local fields, phonons or spin–orbit coupling", "program": "dft", "known_error": "We have no test on magnets, and in our tests on 54 other crystals with direct gaps over 1.2 eV, it missed the refractive index measured below the gap by 3% on average."}, "notes": ["In a magnet one shift for all transitions is crude, and those within an ion's own shell, which colour many such crystals, are missing.", "The onsets share the error of HSE06's gap. In our tests on 44 magnetic insulators of 3d metals, HSE06 missed the measured gap, mostly an edge of absorption, by 0.7 eV on average, and was usually too wide.", "The remaining notes are on the crystal's structure and ground state.", "In our tests on five chlorides and bromides, the gap in r²SCAN with a U was up to 1.5 eV too narrow. We have tested no fluoride, whose gap may be several eV too narrow.", "r²SCAN+U can choose the wrong magnetic order, or give one to a crystal that really has none."], "caution": "Some of these results are doubtful; see the notes after them.", "structure": {"cell": {"a": 3.827, "b": 6.511, "c": 8.138}, "sites": [["Ca", "2a", 0, 0, 0], ["Cr", "2c", 0.5, 0.5, 0], ["F", "2d", 0.5, 0, 0.5], ["F", "4h", 0, 0.2949, 0.5], ["F", "4i", 0, 0, 0.2687]], "relaxed_in": "r²SCAN+U (U = 1 eV on Cr)", "starting_structure": "a calculated one from the Alexandria database"}, "values": {"refractive_index_at_long_wavelengths": 1.46, "electronic_permittivity": 2.12, "refractive_index_at_589_nm": 1.47, "refractive_index_at_589_nm_by_polarisation": {"along a": 1.46, "along b": 1.45, "along c": 1.49}, "birefringence_at_long_wavelengths": 0.031, "birefringence_at_589_nm": 0.032, "abbe_number": 73, "onset_of_direct_absorption_at_1_per_μm_eV": 6.86, "onset_above_band_gap_eV": 1.56, "onset_of_direct_absorption_at_10_per_μm_eV": 6.92, "direct_absorption_at_589_nm_per_μm": 0, "efficiency_of_an_ideal_solar_cell_0.5_μm_thick_by_direct_absorption_percent": 0.0}, "ground_state": {"method": "r²SCAN+U", "program": "dft", "energy_above_hull_meV_per_atom": 23, "magnetic_order": "antiferromagnetic"}, "notes_on_the_results": {"notes": ["Every transition is moved up by 1.81 eV, which makes the least direct gap 5.31 eV, as in HSE06. That is also its band gap, to within 0.02 eV.", "The transition across r²SCAN+U's least direct gap is forbidden or nearly so: its Kane energy 2|p|²/m is under 0.01 eV. No transition at that point up to 3.0 eV higher has a mean Kane energy of 1 eV.", "Direct absorption that is under 1 per μm, but can still matter in a thick piece, begins at the least direct gap of 5.31 eV.", "Some polarisation reaches 1 per μm at 6.81 eV, but from 7.20 to 7.64 eV none does, and only at 8.01 eV do they all. By axis, it is first reached at 6.82 eV along a, 7.69 eV along b and 8.01 eV along c. In between, the strongest absorption falls back to 0.04 per μm, at 7.22 eV.", "Up to 12 eV, the mean ε₂, smoothed by 0.1 eV, has 5 peaks, of which the lowest in energy and the most prominent are 0.36 at 7.1 eV, 2.7 at 9.3 eV, 2.0 at 9.9 eV and 2.6 at 10.5 eV.", "A weaker band lies below the main absorption, and the onset at 1 per μm may be either's.", "The remaining notes are on the crystal's structure and ground state.", "Another structure of this formula, a measured one (COD 1525475) in space group C2/c, lies 16 meV per atom below the crystal."]}, "run_times": {"this_property": ["HSE06 single point with band energies (14 atoms, 30 k-points, bands at 4 k-points, spin-polarised): 17 s on 16 vCPUs (AMD EPYC).", "r²SCAN+U single point with independent-particle optics, 2 runs (14 atoms, 180 k-points, spin-polarised): 25 s (1 k-point for the optics, 43 empty bands) and 7.1 min (64 empty bands, k·p interpolation between the k-points) on 16 vCPUs (AMD EPYC).", "Together these used 2.1 vCPU-hours."]}}